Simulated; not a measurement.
{"formula": "Ba2CuAl", "space_group": "R3m", "property": "plasma frequency and Fermi velocity", "method": {"name": "r²SCAN+rVV10", "program": "The DFT code and BoltzTraP2 26.3.1", "known_error": "In our tests on 28 metals, its plasma frequencies missed the measured ones by 13% in the median and were mostly too high, most of all in the magnets Fe and FeSn, at 1.7 and 2.6 times the measured."}, "notes": ["BoltzTraP2 interpolated the bands from 144 irreducible k-points. The sums over the Fermi surface are at 300 K, without spin–orbit coupling. The plasma frequency is Drude's, unscreened. All electrons are taken to have one mean free path λ, which isn't calculated. Correlations that make electrons heavier are left out.", "These are the figures of the magnetic order that is given, and can change much with that order."], "caution": "The crystal's structure or ground state is in some doubt; see the notes after the results.", "structure": {"cell": {"a": 4.501, "c": 26.277}, "sites": [["Ba", "3a", 0, 0, 0], ["Ba", "3a", 0, 0, 0.1683], ["Cu", "3a", 0, 0, 0.4175], ["Al", "3a", 0, 0, 0.751]], "relaxed_in": "r²SCAN+rVV10", "starting_structure": "a calculated one from the Alexandria database"}, "values": {"plasma_frequency_eV": 2.74, "rms_fermi_velocity_1e5_m_per_s": 4.11, "resistivity_times_mean_free_path_1e-16_ohm_m2": 28.7, "lowest_plasma_frequency_eV": 2.15, "highest_plasma_frequency_eV": 2.99, "resistivity_times_mean_free_path_along_best_axis_1e-16_ohm_m2": 25.0, "resistivity_times_mean_free_path_along_worst_axis_1e-16_ohm_m2": 40.8, "spin_polarisation_of_current_percent": 1}, "ground_state": {"method": "r²SCAN+rVV10", "program": "dft", "energy_above_hull_meV_per_atom": 77, "magnetic_order": "ferromagnetic", "kind_of_order_is_decided_in_this_method": false}, "notes_on_the_results": {"notes": ["The plasma frequency is 2.99 eV in the ab plane and 2.15 along c, with a root mean square of 2.74.", "The resistivity times λ is 25.0 × 10⁻¹⁶ Ω m² in the ab plane and 40.8 along c, with a harmonic mean of 28.7.", "The mean plasma frequency is 1.95 eV for the majority spin and 1.92 eV for the minority spin, which add in squares. In these sums the two spins have 0.40 and 0.25 states per eV and atom, with root-mean-square velocities of 3.71 and 4.70 × 10⁵ m/s. With one relaxation time, the current's spin polarisation is 1%, in favour of the majority spin.", "The remaining notes are on the crystal's structure and ground state.", "The magnetic order is undecided, since no order with opposed spins was tried. DFT often gives a metal weak moments that the real one lacks, so this one's may not be real."]}, "run_times": {"this_property": ["r²SCAN+rVV10 single point with band energies, 3 runs (4 atoms, 1,350 k-points, spin-polarised): from 24 s (bands at 144 k-points) to 30 s (bands at 320 k-points) on 16 vCPUs (AMD EPYC), summing to 81 s.", "BoltzTraP2, band interpolation and Boltzmann transport, 2 runs (4 atoms, 7 bands): 6 s (58 irreducible k-points) and 6 s (144 irreducible k-points) on 4 vCPUs (AMD EPYC).", "Together these used 22 vCPU-minutes."]}}